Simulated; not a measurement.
{"formula": "MgV2I6", "space_group": "C2/m", "property": "electric field gradients and quadrupole couplings", "method": {"name": "r²SCAN+U+rVV10 (U = 1 eV on V)", "program": "dft", "known_error": "In our tests on 74 crystals, none a known magnet or with a U, 83 quadrupole couplings lay typically 10% from the measured ones, but small ones can be far off, and in four salts with nearly degenerate d orbitals Fe's Mössbauer splittings were mostly 1.6 to 3 times too large."}, "notes": ["The gradients are for atoms at rest. Vzz is the tensor's principal value of largest size. A coupling is the size of eQVzz/h, for the isotope's tabulated quadrupole moment Q (Stone, IAEA, INDC(NDS)-0833, 2021). A site's number counts its element's sites in the structure's order.", "Spin–orbit coupling is left out, which can move the gradients at and beside I. In our tests it moved some heavy elements' by next to nothing, and Bi's in Bi₂Se₃ by over half.", "The gradients are those of the magnetic state, whose order, uneven filling of the orbitals or slight distortion can give a site a gradient or an asymmetry that the structure's symmetry forbids. Where it makes a site's atoms differ, the largest is given. An NQR line leaves out the hyperfine field of that order, which would split it.", "The remaining notes are on the crystal's structure and ground state.", "In our tests on five chlorides and bromides, the gap in r²SCAN with a U was up to 1.5 eV too narrow.", "r²SCAN+U+rVV10 can choose the wrong magnetic order, or give one to a crystal that really has none."], "caution": "Some of these results are doubtful; see the notes after them.", "values": {"sites": {"Mg": {"Vzz_1e21_V_per_m2": -0.043, "asymmetry": 0.44, "isotope": "25Mg", "quadrupole_coupling_size_MHz": 0.207, "highest_NQR_line_MHz": 0.06}, "V": {"Vzz_1e21_V_per_m2": 0.28, "asymmetry": 0.08, "isotope": "51V", "quadrupole_coupling_size_MHz": 0.353, "highest_NQR_line_MHz": 0.076}, "I1": {"Vzz_1e21_V_per_m2": -6.08, "asymmetry": 0.67, "Vzz_axis": "at 65° to its shortest bond (to V)", "isotope": "127I", "quadrupole_coupling_size_MHz": 101, "highest_NQR_line_MHz": 28.3}, "I2": {"Vzz_1e21_V_per_m2": -6.62, "asymmetry": 0.06, "Vzz_axis": "at 56° to its shortest bond (to V)", "isotope": "127I", "quadrupole_coupling_size_MHz": 110, "highest_NQR_line_MHz": 33.0}, "I3": {"Vzz_1e21_V_per_m2": 5.09, "asymmetry": 0.87, "Vzz_axis": "at 21° to its shortest bond (to V)", "isotope": "127I", "quadrupole_coupling_size_MHz": 84.6, "highest_NQR_line_MHz": 22.9}}}, "structure": {"cell": {"a": 18.047, "b": 4.116, "c": 8.313, "beta": 104.12}, "sites": [["Mg", "2a", 0, 0, 0], ["V", "4i", 0.3335, 0, 0.6668], ["I", "4i", 0.1662, 0, 0.0925], ["I", "4i", 0.1699, 0, 0.5748], ["I", "4i", 0.4974, 0, 0.7512]], "relaxed_in": "r²SCAN+U+rVV10 (U = 1 eV on V)", "starting_structure": "a calculated one from the Alexandria database"}, "ground_state": {"method": "r²SCAN+U+rVV10", "program": "dft", "energy_above_hull_meV_per_atom": 0, "magnetic_order": "antiferromagnetic"}, "notes_on_the_results": {"notes": ["By Löwdin's projections, I1's p orbital along the axis of Vzz holds 1.87 electrons, and the two across it 1.81 each on average; I2's p orbital along the axis of Vzz holds 1.83 electrons, and the two across it 1.78 each on average; I3's p orbital along the axis of Vzz holds 1.81 electrons, and the two across it 1.87 each on average. These counts move charge from anions to cations, so they compare only between sites with like neighbours, and to about 0.03 electron. In our tests an imbalance of under 0.2 electron followed the gradient poorly.", "Where the asymmetry is near 1, Vzz's sign and axis say little."]}, "run_times": {"this_property": ["r²SCAN+U+rVV10 single point with electric field gradients (18 atoms, 72 k-points, spin-polarised): 31 s on 16 vCPUs (Intel Xeon).", "r²SCAN+U+rVV10 single point (18 atoms, 72 k-points, spin-polarised): 30 s on 16 vCPUs (AMD EPYC).", "Together these used 16 vCPU-minutes."]}}